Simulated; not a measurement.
{"series": "Selective deposition: each precursor on a layer of PhPO₃H₂ [phenylphosphonic acid] on amorphous Al₂O₃ with 7.2 OH per nm²", "what_changes": "the precursor", "about": "These values are gathered from the members' own records, and the series may have further members that aren't given here. A pair of members is compared in the methods that have both. The methods disagree on it if two put it in opposite orders, each by more than any stated margin, and it's otherwise too close to tell if one is within that margin. Signs are counted likewise. A percentage is null where the mean size is within the margin. Agreement between methods doesn't show that they're right.", "quantities": [{"quantity": "the whole precursor's adsorption energy on the full layer, in eV", "methods_and_checks": ["Plane-wave PAW DFT on slabs in the DFT code. Learned potentials proposed the structures, r²SCAN+rVV10 converged them, and any other method is a single point on those. Energies have no zero-point terms. Each member has the fastest of its searched reactions, by transition-state theory at 250 °C and 10 Pa, so the sort can change along the series. A product can fall back until its by-product leaves, or until a further step uses it up, which is assumed to take a second. An H atom that splits off an arriving molecule on a metal is assumed not to return. The layer is one packing in a small periodic cell, on an ideal slab, and a missing molecule repeats in every cell. A real layer has a range of gaps, and boundaries and dirt, and can spread aside to make room. A co-reactant can also change it, as by hydrolysing a silane's remaining ligands. So these numbers don't say whether a real film grows. No barrier in a layer has been checked against a measurement. Forty cases on layers were searched again, from another seed and with twice the effort. In r²SCAN+rVV10, 76 bound states moved by 0.06 eV on average (5% of the binding), and three were lower by 0.2 to 0.9 eV. 126 reactions' tops moved by 0.15 eV (13% of their mean distance from the gas's level): 12 were lower by 0.2 to 1.3 eV, and 14 higher by 0.2 to 1.0. So the fastest rate at 250 °C moved over a hundredfold on 17 of 75 faces. Both searches share their potentials and their rules for sites, and can miss the same path. These are calculated steps on ideal slabs, and no forecast of whether or where a film grows, even where the methods agree. A rule that we built on such steps called 22 of 50 published cases of selective deposition rightly (44%), where always saying “no selectivity” gets 25."], "members": [{"member": "MoCl₅ [molybdenum pentachloride]", "r²SCAN+rVV10": -0.81, "rev-vdW-DF2": -0.72, "optB88-vdW": -0.99, "HSE06-D3(BJ)": -0.98}, {"member": "MoO₂Cl₂ [dichlorodioxomolybdenum]", "r²SCAN+rVV10": -0.48, "rev-vdW-DF2": -0.3, "optB88-vdW": -0.54, "HSE06-D3(BJ)": -0.6, "ωB97M-V": -0.53}], "agreement": {"margin": 0.1, "all methods": {"on_each_member's_sign": {"agree": 2, "disagree": 0}, "on_each_pair's_order": {"agree": 1, "disagree": 0}}, "rev-vdW-DF2 against r²SCAN+rVV10": {"on_each_member's_sign": {"agree": 2, "disagree": 0}, "on_each_pair's_order": {"agree": 1, "disagree": 0}, "mean_difference": 0.135, "mean_absolute_difference_as_percent_of_the_mean_size": 20.9, "mean_absolute_difference_in_changes_between_members_as_percent_of_their_mean_size": 27.3}, "optB88-vdW against r²SCAN+rVV10": {"on_each_member's_sign": {"agree": 2, "disagree": 0}, "on_each_pair's_order": {"agree": 1, "disagree": 0}, "mean_difference": -0.12, "mean_absolute_difference_as_percent_of_the_mean_size": 18.6, "mean_absolute_difference_in_changes_between_members_as_percent_of_their_mean_size": 36.4}, "HSE06-D3(BJ) against r²SCAN+rVV10": {"on_each_member's_sign": {"agree": 2, "disagree": 0}, "on_each_pair's_order": {"agree": 1, "disagree": 0}, "mean_difference": -0.145, "mean_absolute_difference_as_percent_of_the_mean_size": 22.5, "mean_absolute_difference_in_changes_between_members_as_percent_of_their_mean_size": 15.2}}}, {"quantity": "the energy of the fastest reaction's top on the full layer, from the reactants, in eV", "methods_and_checks": ["Plane-wave PAW DFT on slabs in the DFT code. Learned potentials proposed the structures, r²SCAN+rVV10 converged them, and any other method is a single point on those. Energies have no zero-point terms. Each member has the fastest of its searched reactions, by transition-state theory at 250 °C and 10 Pa, so the sort can change along the series. A product can fall back until its by-product leaves, or until a further step uses it up, which is assumed to take a second. An H atom that splits off an arriving molecule on a metal is assumed not to return. The layer is one packing in a small periodic cell, on an ideal slab, and a missing molecule repeats in every cell. A real layer has a range of gaps, and boundaries and dirt, and can spread aside to make room. A co-reactant can also change it, as by hydrolysing a silane's remaining ligands. So these numbers don't say whether a real film grows. No barrier in a layer has been checked against a measurement. Forty cases on layers were searched again, from another seed and with twice the effort. In r²SCAN+rVV10, 76 bound states moved by 0.06 eV on average (5% of the binding), and three were lower by 0.2 to 0.9 eV. 126 reactions' tops moved by 0.15 eV (13% of their mean distance from the gas's level): 12 were lower by 0.2 to 1.3 eV, and 14 higher by 0.2 to 1.0. So the fastest rate at 250 °C moved over a hundredfold on 17 of 75 faces. Both searches share their potentials and their rules for sites, and can miss the same path. These are calculated steps on ideal slabs, and no forecast of whether or where a film grows, even where the methods agree. A rule that we built on such steps called 22 of 50 published cases of selective deposition rightly (44%), where always saying “no selectivity” gets 25."], "members": [{"member": "MoCl₅ [molybdenum pentachloride]", "note": "[C₆H₅O₃P]H* + MoCl₅ → [C₆H₅O₃P]MoCl₄* + HCl, where the inhibitor's group is in square brackets. Somewhere on its path other bonds changed too, or an inhibitor was pushed up.", "r²SCAN+rVV10": 1.42, "rev-vdW-DF2": 1.56, "optB88-vdW": 1.25, "HSE06-D3(BJ)": 1.4}, {"member": "MoO₂Cl₂ [dichlorodioxomolybdenum]", "note": "O–H* + MoO₂Cl₂ → O–MoO₂Cl* + HCl. Somewhere on its path other bonds changed too, or an inhibitor was pushed up.", "r²SCAN+rVV10": 0.99, "rev-vdW-DF2": 1.32, "optB88-vdW": 1.09, "HSE06-D3(BJ)": 0.98, "ωB97M-V": 0.95}], "agreement": {"margin": 0.1, "all methods": {"on_each_member's_sign": {"agree": 2, "disagree": 0}, "on_each_pair's_order": {"agree": 1, "disagree": 0}}, "rev-vdW-DF2 against r²SCAN+rVV10": {"on_each_member's_sign": {"agree": 2, "disagree": 0}, "on_each_pair's_order": {"agree": 1, "disagree": 0}, "mean_difference": 0.235, "mean_absolute_difference_as_percent_of_the_mean_size": 19.5, "mean_absolute_difference_in_changes_between_members_as_percent_of_their_mean_size": 44.2}, "optB88-vdW against r²SCAN+rVV10": {"on_each_member's_sign": {"agree": 2, "disagree": 0}, "on_each_pair's_order": {"agree": 1, "disagree": 0}, "mean_difference": -0.035, "mean_absolute_difference_as_percent_of_the_mean_size": 11.2, "mean_absolute_difference_in_changes_between_members_as_percent_of_their_mean_size": 62.8}, "HSE06-D3(BJ) against r²SCAN+rVV10": {"on_each_member's_sign": {"agree": 2, "disagree": 0}, "on_each_pair's_order": {"agree": 1, "disagree": 0}, "mean_difference": -0.015, "mean_absolute_difference_as_percent_of_the_mean_size": 1.2, "mean_absolute_difference_in_changes_between_members_as_percent_of_their_mean_size": 2.3}}}, {"quantity": "the whole precursor's adsorption energy on the layer with one molecule missing, in eV", "methods_and_checks": ["Plane-wave PAW DFT on slabs in the DFT code. Learned potentials proposed the structures, r²SCAN+rVV10 converged them, and any other method is a single point on those. Energies have no zero-point terms. Each member has the fastest of its searched reactions, by transition-state theory at 250 °C and 10 Pa, so the sort can change along the series. A product can fall back until its by-product leaves, or until a further step uses it up, which is assumed to take a second. An H atom that splits off an arriving molecule on a metal is assumed not to return. The layer is one packing in a small periodic cell, on an ideal slab, and a missing molecule repeats in every cell. A real layer has a range of gaps, and boundaries and dirt, and can spread aside to make room. A co-reactant can also change it, as by hydrolysing a silane's remaining ligands. So these numbers don't say whether a real film grows. No barrier in a layer has been checked against a measurement. Forty cases on layers were searched again, from another seed and with twice the effort. In r²SCAN+rVV10, 76 bound states moved by 0.06 eV on average (5% of the binding), and three were lower by 0.2 to 0.9 eV. 126 reactions' tops moved by 0.15 eV (13% of their mean distance from the gas's level): 12 were lower by 0.2 to 1.3 eV, and 14 higher by 0.2 to 1.0. So the fastest rate at 250 °C moved over a hundredfold on 17 of 75 faces. Both searches share their potentials and their rules for sites, and can miss the same path. These are calculated steps on ideal slabs, and no forecast of whether or where a film grows, even where the methods agree. A rule that we built on such steps called 22 of 50 published cases of selective deposition rightly (44%), where always saying “no selectivity” gets 25."], "members": [{"member": "MoCl₅ [molybdenum pentachloride]", "r²SCAN+rVV10": -1.13, "rev-vdW-DF2": -0.86, "optB88-vdW": -1.19, "HSE06-D3(BJ)": -1.26}, {"member": "MoO₂Cl₂ [dichlorodioxomolybdenum]", "r²SCAN+rVV10": -1.15, "rev-vdW-DF2": -0.87, "optB88-vdW": -1.15, "HSE06-D3(BJ)": -1.3, "ωB97M-V": -1.28}], "agreement": {"margin": 0.1, "all methods": {"on_each_member's_sign": {"agree": 2, "disagree": 0}, "on_each_pair's_order": {"agree": 0, "disagree": 0, "too_close_to_tell": 1}}, "rev-vdW-DF2 against r²SCAN+rVV10": {"on_each_member's_sign": {"agree": 2, "disagree": 0}, "on_each_pair's_order": {"agree": 0, "disagree": 0, "too_close_to_tell": 1}, "mean_difference": 0.275, "mean_absolute_difference_as_percent_of_the_mean_size": 24.1, "mean_absolute_difference_in_changes_between_members_as_percent_of_their_mean_size": null}, "optB88-vdW against r²SCAN+rVV10": {"on_each_member's_sign": {"agree": 2, "disagree": 0}, "on_each_pair's_order": {"agree": 0, "disagree": 0, "too_close_to_tell": 1}, "mean_difference": -0.03, "mean_absolute_difference_as_percent_of_the_mean_size": 2.6, "mean_absolute_difference_in_changes_between_members_as_percent_of_their_mean_size": null}, "HSE06-D3(BJ) against r²SCAN+rVV10": {"on_each_member's_sign": {"agree": 2, "disagree": 0}, "on_each_pair's_order": {"agree": 0, "disagree": 0, "too_close_to_tell": 1}, "mean_difference": -0.14, "mean_absolute_difference_as_percent_of_the_mean_size": 12.3, "mean_absolute_difference_in_changes_between_members_as_percent_of_their_mean_size": null}}}, {"quantity": "the energy of the fastest reaction's top on the layer with one molecule missing, from the reactants, in eV", "methods_and_checks": ["Plane-wave PAW DFT on slabs in the DFT code. Learned potentials proposed the structures, r²SCAN+rVV10 converged them, and any other method is a single point on those. Energies have no zero-point terms. Each member has the fastest of its searched reactions, by transition-state theory at 250 °C and 10 Pa, so the sort can change along the series. A product can fall back until its by-product leaves, or until a further step uses it up, which is assumed to take a second. An H atom that splits off an arriving molecule on a metal is assumed not to return. The layer is one packing in a small periodic cell, on an ideal slab, and a missing molecule repeats in every cell. A real layer has a range of gaps, and boundaries and dirt, and can spread aside to make room. A co-reactant can also change it, as by hydrolysing a silane's remaining ligands. So these numbers don't say whether a real film grows. No barrier in a layer has been checked against a measurement. Forty cases on layers were searched again, from another seed and with twice the effort. In r²SCAN+rVV10, 76 bound states moved by 0.06 eV on average (5% of the binding), and three were lower by 0.2 to 0.9 eV. 126 reactions' tops moved by 0.15 eV (13% of their mean distance from the gas's level): 12 were lower by 0.2 to 1.3 eV, and 14 higher by 0.2 to 1.0. So the fastest rate at 250 °C moved over a hundredfold on 17 of 75 faces. Both searches share their potentials and their rules for sites, and can miss the same path. These are calculated steps on ideal slabs, and no forecast of whether or where a film grows, even where the methods agree. A rule that we built on such steps called 22 of 50 published cases of selective deposition rightly (44%), where always saying “no selectivity” gets 25."], "members": [{"member": "MoCl₅ [molybdenum pentachloride]", "note": "O–H* + MoCl₅ → O–MoCl₄* + HCl. Somewhere on its path other bonds changed too, or an inhibitor was pushed up.", "r²SCAN+rVV10": 0.15, "rev-vdW-DF2": 0.36, "optB88-vdW": 0.05, "HSE06-D3(BJ)": 0.1}, {"member": "MoO₂Cl₂ [dichlorodioxomolybdenum]", "note": "O–H* + MoO₂Cl₂ → O–MoO₂Cl* + HCl.", "r²SCAN+rVV10": -0.51, "rev-vdW-DF2": -0.25, "optB88-vdW": -0.51, "HSE06-D3(BJ)": -0.61, "ωB97M-V": -0.55}], "agreement": {"margin": 0.1, "all methods": {"on_each_member's_sign": {"agree": 1, "disagree": 0, "too_close_to_tell": 1}, "on_each_pair's_order": {"agree": 1, "disagree": 0}}, "rev-vdW-DF2 against r²SCAN+rVV10": {"on_each_member's_sign": {"agree": 2, "disagree": 0}, "on_each_pair's_order": {"agree": 1, "disagree": 0}, "mean_difference": 0.235, "mean_absolute_difference_as_percent_of_the_mean_size": 71.2, "mean_absolute_difference_in_changes_between_members_as_percent_of_their_mean_size": 7.6}, "optB88-vdW against r²SCAN+rVV10": {"on_each_member's_sign": {"agree": 1, "disagree": 0, "too_close_to_tell": 1}, "on_each_pair's_order": {"agree": 1, "disagree": 0}, "mean_difference": -0.05, "mean_absolute_difference_as_percent_of_the_mean_size": 15.2, "mean_absolute_difference_in_changes_between_members_as_percent_of_their_mean_size": 15.2}, "HSE06-D3(BJ) against r²SCAN+rVV10": {"on_each_member's_sign": {"agree": 1, "disagree": 0, "too_close_to_tell": 1}, "on_each_pair's_order": {"agree": 1, "disagree": 0}, "mean_difference": -0.075, "mean_absolute_difference_as_percent_of_the_mean_size": 22.7, "mean_absolute_difference_in_changes_between_members_as_percent_of_their_mean_size": 7.6}}}]}